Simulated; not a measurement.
{"formula": "C7H20ClO2PSi2", "space_group": "P-1", "property": "effective masses", "method": {"name": "r²SCAN+rVV10 without spin–orbit coupling or phonons, as the bare bands' conductivity masses, averaged over each edge's carriers at 300 K", "program": "The DFT code and BoltzTraP2 26.3.1"}, "notes": ["A carrier's mass is the harmonic mean over directions.", "The distance to the next band is the least at one k-point, among the states within 0.1 eV of the edge.", "Coordinates of k are in the reciprocal axes of the conventional cell.", "The remaining notes are on the crystal's structure and ground state.", "In a crystal of molecules, the gap in r²SCAN+rVV10 was typically 35 to 45% narrower than by G₀W₀ in our tests."], "caution": "Some of these results are doubtful; see the notes after them.", "structure": {"cell": {"a": 6.546, "b": 8.668, "c": 12.371, "alpha": 76.33, "beta": 75.98, "gamma": 73.67}, "sites": [["H", "2i", -0.0186, 0.0858, 0.3595], ["H", "2i", 0.019, 0.1326, 0.8209], ["H", "2i", 0.0301, 0.7244, 1.0007], ["H", "2i", 0.0685, 0.2237, 0.676], ["H", "2i", 0.1187, 0.0746, 0.0385], ["H", "2i", 0.1337, 0.6705, 0.2261], ["H", "2i", 0.1305, 0.5055, 0.7238], ["H", "2i", 0.1524, 0.8603, 0.8916], ["H", "2i", 0.204, 0.4935, 0.8543], ["H", "2i", 0.2934, 0.44, 0.0371], ["H", "2i", 0.2574, 0.7267, 0.4787], ["H", "2i", 0.2938, 0.6312, 0.7343], ["H", "2i", 0.3864, 0.3887, 0.1664], ["H", "2i", 0.3892, 0.058, 0.8348], ["H", "2i", 0.3765, 0.9547, 0.6003], ["H", "2i", 0.4399, 0.9388, 0.075], ["H", "2i", 0.4637, 0.2462, 0.0743], ["H", "2i", 0.445, 0.6117, 0.3811], ["H", "2i", 0.4132, 0.2459, 0.8559], ["H", "2i", 0.5142, 0.7702, 0.4199], ["Si", "2i", 0.084, 0.2588, 0.1769], ["Si", "2i", 0.2697, 0.8733, 0.2779], ["C", "2i", 0.0001, 0.8232, 0.9284], ["C", "2i", 0.0576, 0.791, 0.2488], ["C", "2i", 0.1404, 0.093, 0.306], ["C", "2i", 0.1569, 0.5772, 0.7784], ["C", "2i", 0.3296, 0.3406, 0.1081], ["C", "2i", 0.3808, 0.7344, 0.4016], ["C", "2i", 0.4974, 0.8786, 0.1536], ["P", "2i", 0.2798, 0.1303, 0.398], ["O", "2i", 0.2367, 0.0407, 0.5168], ["O", "2i", 0.4757, 0.8974, 0.6585], ["Cl", "2i", 0.1873, 0.3741, 0.4082]], "relaxed_in": "r²SCAN+rVV10", "starting_structure": "a measured one from the Crystallography Open Database"}, "values": {"electron_mass_mₑ": 0.79, "electron_masses_by_direction_mₑ": {"at 20° from b": 0.63, "at 22° from the normal to the bc plane": 0.86, "at 13° from [11−1]": 0.97}, "electron_density_of_states_mass_mₑ": 0.73, "effective_density_of_conduction_states_at_300_K_per_cm3": 1.6e+19, "conduction_bottom_at": "Γ", "distance_to_the_next_conduction_band_eV": 0.21, "hole_mass_mₑ": 7.0, "hole_masses_by_direction_mₑ": {"at 6° from [1−10]": 2.9, "at 8° from [101]": 17, "at 25° from [11−1]": 47}, "hole_density_of_states_mass_mₑ": 9.4, "effective_density_of_valence_states_at_300_K_per_cm3": 7.2e+20, "valence_top_at": "zone-boundary point k = (0, 0, 0.5)", "distance_to_the_next_valence_band_eV": 0.0}, "ground_state": {"method": "r²SCAN+rVV10", "program": "dft", "energy_above_hull_meV_per_atom": 116, "magnetic_order": "none"}, "notes_on_the_results": {"notes": ["The remaining notes are on the crystal's structure and ground state.", "Its volume ends 6% smaller than in the measured structure from which it began. The calculation leaves out thermal and zero-point expansion."], "on_the_method": {"known_error": "We have no test on crystals of molecules or on bands as narrow as its holes', whose masses depend strongly on the functional, and whose real carriers often hop as small polarons."}}, "run_times": {"this_property": ["r²SCAN+rVV10 single point with band energies, 6 runs (66 atoms, 18 k-points): from 10 s (bands at 1 k-point) to 61 s (bands at 320 k-points) on 16 vCPUs (AMD EPYC), summing to 3.4 min.", "BoltzTraP2, band interpolation and Boltzmann transport (66 atoms, 11 bands, 487 irreducible k-points): 7 s on 4 vCPUs (AMD EPYC).", "Together these used 55 vCPU-minutes."]}}